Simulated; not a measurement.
{"formula": "Sc4Co2Rh", "space_group": "R-3m", "property": "a calculation that gave no result", "of": {"calculation": "the spins' linear response", "settings": {"transition": "Néel", "functional": "r2SCAN"}}, "method": {"name": "the spins' linear response, for the crystal as relaxed in r²SCAN", "program": "dft"}, "notes": ["The remaining notes are on the crystal's structure and ground state.", "r²SCAN puts the magnetic metals Cr, Fe and Co too low in energy beside many of their compounds, so one that has been made can seem unstable, most of all where that element is among its competing phases."], "caution": "The crystal's structure or ground state is in some doubt; see the notes after the results.", "structure": {"cell": {"a": 4.44, "c": 21.595}, "sites": [["Sc", "6c", 0, 0, 0.1274], ["Sc", "6c", 0, 0, 0.3789], ["Co", "6c", 0, 0, 0.2531], ["Rh", "3a", 0, 0, 0]], "relaxed_in": "r²SCAN", "starting_structure": "a calculated one from the Alexandria database"}, "ground_state": {"method": "r²SCAN", "program": "dft", "energy_above_hull_meV_per_atom": 110, "magnetic_order": "antiferromagnetic"}, "notes_on_the_results": {"notes": ["The calculation in r²SCAN gave no ordering temperature. The response couldn't be completed, as happens where a moment dies on the finer mesh or the state is unstable, so there are no values.", "The remaining notes are on the crystal's structure and ground state.", "Only some starts reach its moments, and DFT often gives such a metal moments that the real one lacks, so this one's may not be real.", "In its magnetic order, a distortion strains the crystal by up to 0.5%, which is averaged out in the structure that is given."]}, "run_times": {"this_calculation": ["r²SCAN single point (14 atoms, 54 k-points, spin-polarised, light settings): 17 s on 4 vCPUs (AMD EPYC).", "r²SCAN single point with exchange couplings, stopped by an error (14 atoms, 378 k-points, spin-polarised): 2.9 min on 16 vCPUs (AMD EPYC).", "Together these used 47 vCPU-minutes."]}}